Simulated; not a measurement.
{"series": "Interstitial O at the dislocations of AlP", "what_changes": "the dislocation", "about": "These values are gathered from the members' own records, and the series may have further members that aren't given here. A pair of members is compared in the methods that have both. The methods disagree on it if two put it in opposite orders, each by more than any stated margin, and it's otherwise too close to tell if one is within that margin. Signs are counted likewise. A percentage is null where the mean size is within the margin. Agreement between methods doesn't show that they're right.", "quantities": [{"quantity": "the binding energy at the best place found, with the Fermi level at mid-gap unless a note says otherwise, in eV (positive for attraction)", "methods_and_checks": ["Plane-wave PAW DFT, on periodic arrays of dislocations 1 to 4 nm apart. r²SCAN relaxed the structures, and the other methods are single points. This kind of calculation missed its small check against measurements. In Si, r²SCAN binds neutral O 44% and neutral B 90% more strongly than measured, and neutral Au 53% more weakly, though measurements average over sites. A weaker check of sites, mostly against images of nitride alloys, passed with 9 of 10: in eight cases in GaN, AlN and diamond (four from one experiment) r²SCAN puts the solute on the observed side of the core, as its size alone would, and in GaN it picks the dislocation that gathers more Al, but not the one that gathers more Mg. Binding energies in other hosts, and the charge levels, are unchecked."], "members": [{"member": "30° Shockley partial (Al core)", "note": "Its Fermi level is 55% of the way up the gap. In HSE06 the clean cell would itself take up charge at that Fermi level, so the neutral line isn't the true reference there.", "r²SCAN": 2.66, "HSE06": 2.48, "dielectric-dependent r²SCAN hybrid": 2.68}, {"member": "30° Shockley partial (P core)", "note": "In r²SCAN the clean cell would itself take up charge at that Fermi level, so the neutral line isn't the true reference there.", "r²SCAN": 0.9, "HSE06": 0.86, "dielectric-dependent r²SCAN hybrid": 0.9}], "agreement": {"margin": 0.03, "all methods": {"on_each_member's_sign": {"agree": 2, "disagree": 0}, "on_each_pair's_order": {"agree": 1, "disagree": 0}}, "HSE06 against r²SCAN": {"on_each_member's_sign": {"agree": 2, "disagree": 0}, "on_each_pair's_order": {"agree": 1, "disagree": 0}, "mean_difference": -0.11, "mean_absolute_difference_as_percent_of_the_mean_size": 6.2, "mean_absolute_difference_in_changes_between_members_as_percent_of_their_mean_size": 8.0}, "dielectric-dependent r²SCAN hybrid against r²SCAN": {"on_each_member's_sign": {"agree": 2, "disagree": 0}, "on_each_pair's_order": {"agree": 1, "disagree": 0}, "mean_difference": 0.01, "mean_absolute_difference_as_percent_of_the_mean_size": 0.6, "mean_absolute_difference_in_changes_between_members_as_percent_of_their_mean_size": 1.1}}}]}